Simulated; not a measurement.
{"formula": "Ba2CaIn2As4", "space_group": "C2/m", "property": "spin–orbit splittings at the band edges", "method": {"name": "r²SCAN with spin–orbit coupling", "program": "dft", "known_error": "In our tests on 11 semiconductors with no atom heavier than tellurium, r²SCAN's split-off energies were typically 5% under the measured ones (in Carrier and Wei, arXiv:cond-mat/0403409), while its gaps are usually too narrow, and its spin splittings have had only one test against measurement (Sakano et al., arXiv:1205.3005)."}, "notes": ["The bands, and so the gap, were made self-consistent with spin–orbit coupling, with no atom moved.", "The crystal has an inversion, which with time reversal keeps every level twofold, so no band's spins are split.", "Coordinates of k are in the reciprocal axes of the conventional cell."], "caution": "The crystal's structure or ground state is in some doubt; see the notes after the results.", "values": {"r²SCAN_gap_without_the_coupling_eV": 0.48, "r²SCAN_gap_with_the_coupling_eV": 0.48, "valence_top_at": "near k = (0.98, 0.08, 0)", "conduction_bottom_at": "zone-boundary point k = (1, 0, −0.5)", "valence_spin_splitting_meV": 0, "valence_spin_splitting_coefficient_α_eV_Å": 0, "conduction_spin_splitting_meV": 0, "conduction_spin_splitting_coefficient_α_eV_Å": 0}, "structure": {"cell": {"a": 16.334, "b": 4.285, "c": 7.789, "beta": 108.65}, "sites": [["Ba", "4i", 0.1224, 0, 0.5502], ["Ca", "2a", 0, 0, 0], ["In", "4i", 0.3339, 0, 0.0109], ["As", "4i", 0.2136, 0, 0.2073], ["As", "4i", 0.4827, 0, 0.2579]], "relaxed_in": "r²SCAN+rVV10", "starting_structure": "a calculated one from the Alexandria database"}, "ground_state": {"method": "r²SCAN+rVV10", "program": "dft", "energy_above_hull_meV_per_atom": 8, "magnetic_order": "none"}, "notes_on_the_results": {"notes": ["Without the coupling, neither edge is a threefold level that lies clear of the other bands, so no split-off energy is given.", "The remaining notes are on the crystal's structure and ground state.", "In r²SCAN+rVV10, a gap as narrow as this crystal's is often half the real one, or less."]}, "run_times": {"this_property": ["r²SCAN single point, 2 runs (9 atoms): 9 s (36 k-points) and 17 s (160 k-points) on 4 vCPUs (AMD EPYC).", "r²SCAN single point with band energies (9 atoms, 96 k-points, bands at 178 k-points): 16 s on 16 vCPUs (AMD EPYC).", "r²SCAN single point with band energies (9 atoms, 96 k-points, bands at 40 k-points): 16 s on 4 vCPUs (AMD EPYC).", "r²SCAN+SOC single point with band energies (9 atoms, 64 k-points, with a search for the band edges over many further k-points): 37 s on 16 vCPUs (AMD EPYC).", "Together these used 17 vCPU-minutes."]}}